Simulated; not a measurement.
{"material": "amorphous Si₅₂B₃₆Sr₁₂ oxide", "nominal_atomic_percent": {"B": 13.33, "O": 62.96, "Si": 19.26, "Sr": 4.44}, "how_its_cells_were_made": "The learned potential PET-MAD-S 1.6 cooled 6 melts of about 100 atoms (starting temperature 4100 to 4500 K) at 110 to 120 K/ps, with its pressure corrected to DFT's, to 45% of their starting temperature, and then to 300 K in a few ps. VASP, in r²SCAN+rVV10 without spin, then relaxed each glass's atoms and volume at 0 K. Springs kept the hot anions from pairing. So fast a quench leaves more disorder than a real glass has, and the composition may really crystallise or unmix.", "cell": "Number 5 of 6. One cell's values scatter about the glass's.", "atoms_in_the_cell": {"B": 14, "O": 63, "Si": 19, "Sr": 4}, "structure": {"method": "A learned potential's quench, last relaxed in r²SCAN+rVV10 by our DFT code.", "cubic_cell_side_angstrom": 11.313, "positions_angstrom": {"B": [[3.06, 6.35, 6.93], [8.32, 9.15, 1.85], [5.92, 1.33, 11.28], [4.7, 3.84, 9.26], [8.36, 7.7, 11.22], [9.68, 9.1, 10.0], [3.38, 2.35, 5.77], [10.33, 5.21, 3.47], [0.18, 0.98, 4.27], [2.07, 6.63, 11.23], [4.34, 5.14, 5.28], [3.64, 0.22, 0.45], [6.94, 4.03, 8.13], [6.83, 0.9, 8.99]], "O": [[5.42, 4.35, 5.13], [10.66, 9.59, 5.24], [5.64, 8.62, 4.41], [10.02, 5.97, 9.09], [7.77, 6.65, 5.6], [10.97, 0.44, 0.8], [2.81, 7.66, 6.86], [1.03, 6.18, 10.42], [4.3, 3.74, 2.16], [8.01, 9.77, 5.09], [3.74, 10.26, 11.24], [9.21, 10.17, 1.9], [4.24, 5.91, 6.37], [1.25, 10.37, 10.49], [7.1, 9.25, 2.42], [2.24, 5.46, 7.57], [0.1, 5.1, 4.32], [1.29, 9.87, 7.02], [1.1, 1.74, 10.32], [10.69, 0.46, 3.28], [2.79, 5.82, 0.68], [5.61, 3.78, 8.21], [1.94, 9.11, 4.58], [8.06, 6.4, 10.83], [3.46, 2.41, 4.41], [3.35, 5.07, 4.32], [0.78, 3.5, 8.47], [7.5, 3.97, 6.88], [3.36, 3.49, 8.94], [0.62, 7.67, 8.26], [0.97, 0.28, 5.09], [2.39, 0.69, 0.88], [0.58, 9.57, 2.04], [7.76, 4.34, 9.2], [8.13, 0.65, 9.34], [9.25, 11.05, 7.01], [2.29, 8.03, 0.03], [8.57, 7.94, 1.21], [10.27, 3.24, 10.5], [0.13, 2.36, 4.44], [6.54, 0.95, 7.66], [4.64, 1.1, 0.57], [10.39, 4.08, 2.6], [7.58, 6.66, 8.25], [5.66, 10.9, 5.63], [4.95, 4.18, 10.51], [7.78, 4.34, 4.3], [6.83, 6.62, 3.14], [4.25, 1.6, 6.49], [5.85, 1.08, 9.9], [9.39, 6.17, 3.5], [10.62, 8.17, 10.41], [10.04, 10.23, 9.37], [9.12, 8.41, 7.03], [6.61, 2.06, 5.3], [4.81, 7.78, 2.02], [6.93, 1.8, 0.63], [1.79, 3.6, 2.76], [10.53, 1.39, 8.54], [2.45, 3.12, 6.42], [2.85, 9.02, 9.0], [6.5, 8.62, 6.85], [8.38, 8.75, 10.31]], "Si": [[5.76, 1.05, 6.27], [6.83, 3.65, 5.43], [9.47, 0.19, 8.54], [1.05, 0.44, 11.28], [9.31, 9.73, 6.07], [0.4, 3.65, 3.57], [2.22, 3.86, 7.84], [10.77, 10.64, 2.08], [2.54, 9.4, 10.52], [6.44, 9.51, 5.49], [3.34, 3.69, 3.39], [7.74, 7.56, 6.94], [1.86, 8.58, 7.78], [11.22, 2.55, 9.46], [7.92, 5.97, 4.15], [11.24, 6.96, 9.53], [6.05, 8.1, 2.94], [0.96, 9.97, 5.4], [8.43, 5.8, 9.33]], "Sr": [[2.4, 8.07, 2.63], [2.85, 3.34, 0.22], [5.33, 5.59, 1.05], [9.13, 2.29, 0.98]]}}, "density": {"method": "The volume that VASP's r²SCAN+rVV10 gave after the learned potential's quench.", "known_error": "It was 4% from the measured density (root mean square) in 45 oxide glasses and dense films.", "g_per_cm3": 2.34}, "thermal_conductivity": {"method": "Calculated by the harmonic theory of Allen and Feldman, in r²SCAN+rVV10 without spin, by our plane-wave PAW DFT code. That relaxed the cell's atoms again at its volume, to 0.003 eV/Å, and found its force constants by perturbation theory, at 500 eV and Γ. They were interpolated to 4×4×4 wavevectors, with the long-ranged forces of the Born charges. A mode's diffusivity sums its couplings to the others by the heat flux, and we gave that sum's delta function a Gaussian's standard deviation of 1.6 meV, which is four spacings of the lower half of the modes. The modes have Bose–Einstein statistics, and the structure is frozen at every temperature. Anharmonicity, the long free paths of sound waves, any electrons' heat and a film's interfaces are left out.", "known_error": "It usually reads low, and it failed its check on films. For about 55 bulk oxide glasses at room temperature, it gave a median 0.8 of the measured value, and 0.65 to 1.1 for eight in ten. About a quarter of those were measured as diffusivities, which we multiplied by our own heat capacities. For 19 oxide and nitride films the median was 0.8 too, but that range was 0.5 to 1.6, and it predicted the changes between one laboratory's films no better than assuming none. In–Zn and In–Ga–Zn oxides read 0.45 to 0.75, and no oxide of Hf or Zr could be checked. Other temperatures are nearly unchecked, and the cold values can be much lower still, as Si₃N₄'s was at 100 K.", "cautions": ["Some of these results are doubtful; see the notes after them."], "at_300_k_w_per_m_k": 0.564, "along_x_y_and_z_at_300_k_w_per_m_k": [0.602, 0.595, 0.496], "by_temperature_w_per_m_k": {"100 K": 0.3, "150 K": 0.398, "200 K": 0.469, "250 K": 0.523, "300 K": 0.564, "400 K": 0.624, "500 K": 0.665, "600 K": 0.693}, "notes_on_the_results": {"cautions": ["In this cell, some interpolated modes away from Γ are imaginary, and are left out."]}}, "dielectric_response": {"method": "Perturbation theory in r²SCAN+rVV10 by our DFT code, on a shifted 2×2×2 mesh, with the ions' part from the harmonic modes at Γ. One soft mode can dominate that part in a cell.", "known_error": "These weren't themselves checked against measurements. In 356 oxide cells both constants were a median 2% above those of a method in VASP, whose static constant erred by about 25% against measured oxides. That one was 1.6 to 1.8 times too high for five of nine films with much La or Zr, and only 0.4 to 0.6 of the four highest measured constants, those of Nb₂O₅, SrTa₂O₆, LaLuO₃ and a bismuth borate.", "electronic_dielectric_constant": 2.22, "static_dielectric_constant": 4.62, "mean_born_charges_e": {"B": 2.15, "O": -1.58, "Si": 3.15, "Sr": 2.41}}, "run_times": ["r²SCAN+rVV10 relaxation, perturbation theory with a field and Allen–Feldman sums in our DFT code (100 atoms): 435 s on 16 vCPUs (AMD EPYC)."]}